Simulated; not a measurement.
{"formula": "Tl2BaMnBr6", "space_group": "P2_1/c", "property": "altermagnetism and spin splitting", "method": {"name": "r²SCAN+U+rVV10 (U = 1.7 eV on Mn)", "program": "dft", "known_error": "Its classing of a given order agreed with a second analysis for all 137 antiferromagnets in our tests, so it is as sure as the calculated order and structure."}, "notes": ["These values belong to the calculated collinear order, which may well not be the real one, and another order would have others.", "The values leave out spin–orbit coupling.", "The remaining notes are on the crystal's structure and ground state.", "In our tests on five chlorides and bromides, the gap in r²SCAN with a U was up to 1.5 eV too narrow.", "With spin–orbit coupling a gap in r²SCAN+U+rVV10 is usually too narrow, so it needn't be nearer the real one than the gap without.", "r²SCAN+U+rVV10 can choose the wrong magnetic order, or give one to a crystal that really has none."], "caution": "The crystal's structure or ground state is in some doubt; see the notes after the results.", "structure": {"cell": {"a": 7.304, "b": 8.301, "c": 13.349, "beta": 124.42}, "sites": [["Tl", "4e", 0.2902, 0.0924, 0.749], ["Ba", "2a", 0, 0, 0], ["Mn", "2d", 0.5, 0, 0.5], ["Br", "4e", 0.1433, 0.0413, 0.2714], ["Br", "4e", 0.2396, 0.6606, 0.0497], ["Br", "4e", 0.4158, 0.2121, 0.0633]], "relaxed_in": "r²SCAN+U+rVV10 (U = 1.7 eV on Mn)", "starting_structure": "a calculated one from the Alexandria database"}, "values": {"is_altermagnet": false, "largest_spin_moment_within_a_sphere_μB": 4.56, "best_other_order_less_best_altermagnet_meV_per_magnetic_atom": -0.5}, "ground_state": {"method": "r²SCAN+U+rVV10", "program": "dft", "energy_above_hull_meV_per_atom": 65, "magnetic_order": "antiferromagnetic", "kind_of_order_is_decided_in_this_method": false}, "notes_on_the_results": {"notes": ["In the calculated order, spins are parallel out to 7.30 Å, and opposed in half of the Mn–Mn pairs at 7.75 Å and in half at 7.86 Å. The real crystal's pattern can be another.", "It isn't an altermagnet, since a translation takes one spin's atoms to the other's, which makes the two spins' bands the same at every k-point. Of the orders that were searched, the best altermagnet lies 0.5 meV per Mn higher. That compares the best order of each sort on the structure and k-points of the search's rougher runs, and so leaves out what each gains by relaxing.", "The remaining notes are on the crystal's structure and ground state.", "The magnetic order is undecided, since the lowest states are too close to rank with confidence. The spins lie 7.3 Å or more apart and hardly couple, so they would be paramagnetic at all but the lowest temperatures.", "The gap depends on the order: in r²SCAN+U+rVV10 and on the same k-points, another state, with a net moment of 5.0 μB per formula unit, has a gap that is 0.18 eV narrower.", "The ground state's band edges weren't searched for again with spin–orbit coupling, so its gap with that may be too wide."]}}